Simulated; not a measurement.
{"formula": "Bi2Ge2S5", "space_group": "P-3m1", "property": "Bader charges", "method": {"name": "r²SCAN+rVV10, with Bader's analysis of the density", "program": "our DFT code", "known_error": "In our tests on over 100 crystals, our DFT code's and VASP's mean charges of an element differed by 0.01 e in the median, and by about 0.3 e at most, in perchlorates, where our DFT code's match a calculation with all the electrons."}, "notes": ["Sites are numbered by element in the order of the structure's list, and are given only where an element's atoms differ by 0.05 e or more.", "A Bader charge is not an oxidation state: in a salt it's usually smaller, and in an alloy it also counts how the atoms share the space.", "Our own script averages the atoms' charges, and gives any maximum of the density on a bond between two like atoms of a non-metal or metalloid to those atoms.", "The values leave out spin–orbit coupling.", "The remaining notes are on the crystal's structure and ground state.", "The ground state's two gaps alone don't show whether spin–orbit coupling has inverted the bands.", "Without spin–orbit coupling, the gap in r²SCAN+rVV10 of a compound of Pb, Bi or Po can be far wider than the real one, as it is in PbTe and Bi₂Te₃.", "With spin–orbit coupling a gap in r²SCAN+rVV10 is usually too narrow, unless the bands are inverted, so it needn't be nearer the real one than the gap without."], "structure": {"cell": {"a": 3.925, "c": 15.657}, "sites": [["Bi", "2c", 0, 0, 0.3154], ["Ge", "2d", "1/3", "2/3", 0.0971], ["S", "1a", 0, 0, 0], ["S", "2d", "1/3", "2/3", 0.4099], ["S", "2d", "1/3", "2/3", 0.8074]], "relaxed_in": "r²SCAN+rVV10", "starting_structure": "a calculated one, made by putting other elements into a structure from the Materials Project or the Crystallography Open Database and relaxing it with the learned potential PET-OMat"}, "values": {"mean_charges_e": {"Bi": 1.29, "Ge": 0.9, "S": -0.88}, "charges_of_unlike_sites_e": {"S1": -0.89, "S2": -0.79, "S3": -0.96}, "mean_basin_volumes_Å3": {"Bi": 21.9, "Ge": 16.8, "S": 26.3}}, "ground_state": {"method": "r²SCAN+rVV10", "program": "our DFT code", "energy_above_hull_meV_per_atom": 85, "magnetic_order": "none"}, "run_times": {"this_property": ["Our DFT code, r²SCAN+rVV10 single point with Bader charges (9 atoms, 225 k-points): 16 s on 4 vCPUs (Intel Xeon)."]}}